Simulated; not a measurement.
{"formula": "Rb4MnS4", "space_group": "P4_2/nmc", "property": "electric field gradients and quadrupole couplings", "method": {"name": "r²SCAN+rVV10", "program": "dft", "known_error": "In our tests on 74 crystals, none a known magnet or with a U, 83 quadrupole couplings lay typically 10% from the measured ones, but small ones can be far off, and in four salts with nearly degenerate d orbitals Fe's Mössbauer splittings were mostly 1.6 to 3 times too large."}, "notes": ["The gradients are for atoms at rest. Vzz is the tensor's principal value of largest size. A coupling is the size of eQVzz/h, for the isotope's tabulated quadrupole moment Q (Stone, IAEA, INDC(NDS)-0833, 2021).", "The remaining notes are on the crystal's structure and ground state.", "r²SCAN+rVV10 can give a metal moments that are too large, or that the real one lacks, and can choose the wrong order."], "caution": "Some of these results are doubtful; see the notes after them.", "structure": {"origin_choice": 2, "cell": {"a": 9.121, "c": 6.796}, "sites": [["Rb", "8g", 0.25, 0.027, 0.598], ["Mn", "2a", 0.75, 0.25, 0.75], ["S", "8g", 0.25, 0.544, 0.0818]], "relaxed_in": "r²SCAN+rVV10", "starting_structure": "a calculated one from the Alexandria database"}, "values": {"sites": {"Rb": {"Vzz_1e21_V_per_m2": 3.63, "asymmetry": 0.52, "isotope": "87Rb", "quadrupole_coupling_size_MHz": 11.7, "highest_NQR_line_MHz": 6.11}, "Mn": {"Vzz_1e21_V_per_m2": -6.28, "asymmetry": 0.76, "Vzz_axis": "at right angles to c", "isotope": "55Mn", "quadrupole_coupling_size_MHz": 50.1, "highest_NQR_line_MHz": 13.8}, "S": {"Vzz_1e21_V_per_m2": 10.7, "asymmetry": 0.49, "isotope": "33S", "quadrupole_coupling_size_MHz": 18.0, "highest_NQR_line_MHz": 9.38}}}, "ground_state": {"method": "r²SCAN+rVV10", "program": "dft", "energy_above_hull_meV_per_atom": 54, "magnetic_order": "ferromagnetic", "kind_of_order_is_decided_in_this_method": false}, "notes_on_the_results": {"notes": ["By Löwdin's projections, Mn's d orbitals hold 5.47 electrons, and dxy + dx²−y² − (dxz + dyz)/2 − dz² is −0.07, with z along the axis of Vzz. These counts move charge from anions to cations, so they compare only between sites with like neighbours, and to about 0.03 electron. A positive imbalance makes Vzz more positive, but uneven p orbitals, which aren't counted, often outweigh it.", "At Rb and S, a coarser mesh of k-points may change the gradient by up to a quarter, or by 0.04 × 10²¹ V/m² where it is small.", "The gradients are those of the magnetic state, whose order, uneven filling of the orbitals or slight distortion can give a site a gradient or an asymmetry that the structure's symmetry forbids. Where it makes a site's atoms differ, the largest is given. Vzz runs from +3.02 to +3.63 at Rb and from +4.7 to +10.7 at S. An NQR line leaves out the hyperfine field of that order, which would split it.", "The remaining notes are on the crystal's structure and ground state.", "The magnetic order is undecided, since the lowest states are too close to rank with confidence.", "A distortion to a lower symmetry strains the crystal by up to 2.2% and shifts atoms by up to 0.08 Å, which is averaged out in the structure that is given.", "The ground state's bands, in r²SCAN+rVV10, touch or overlap only slightly, and that functional can close a real gap."]}, "run_times": {"this_property": ["r²SCAN+rVV10 single point with electric field gradients, 2 runs (18 atoms, spin-polarised): 71 s (160 k-points) and 2.8 min (350 k-points) on 16 vCPUs (Intel Xeon).", "r²SCAN+rVV10 single point (18 atoms, 160 k-points, spin-polarised): 48 s on 16 vCPUs (AMD EPYC).", "Together these used 77 vCPU-minutes."]}}